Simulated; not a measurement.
{"formula": "AgIn2Te3At", "space_group": "Cm", "property": "refractive index and optical absorption", "method": {"name": "r²SCAN+rVV10 by independent particles, moved to HSE06's gap, without excitons, local fields, phonons or spin–orbit coupling", "program": "dft", "known_error": "In our tests on 54 crystals with direct gaps over 1.2 eV, it missed the refractive index measured below the gap by 3% on average, while Abbe numbers were about a quarter too high, and absorption near the edge was often only half the measured."}, "notes": ["If p, d or f levels of Te and At form a band edge, spin–orbit coupling mixes them, which can brighten a weak or forbidden transition, though not one that parity forbids, and can shrink the spread between polarisations.", "The onsets share the error of HSE06's gap. We have no test against measurement on compounds of Po or At, and in our tests on 56 of Tl, Pb or Bi, HSE06 without spin–orbit coupling missed the measured gap by 0.5 eV on average, and was usually too wide.", "The remaining notes are on the crystal's structure and ground state.", "Nearly all the compounds of At from which the hull is built are copies of like elements' compounds, so a missing competing phase is likelier than usual.", "Spin–orbit coupling, left out unless a result names it, is strong in At. In our r²SCAN tests it raised four astatides' formation energies by 0.2 eV per At atom, lowered KAtF₄'s by as much, and narrowed the astatides' gaps by up to 0.9 eV.", "r²SCAN+rVV10 puts Cu's and Ag's filled d levels too high, so such a compound's gap is typically 0.6 to 1.1 eV too narrow, and can close.", "With spin–orbit coupling a gap in r²SCAN+rVV10 is usually too narrow, so it needn't be nearer the real one than the gap without."], "caution": "Some of these results are doubtful; see the notes after them.", "values": {"refractive_index_at_long_wavelengths": 2.81, "electronic_permittivity": 7.9, "refractive_index_at_589_nm": 3.29, "refractive_index_at_589_nm_by_polarisation": {"along b": 3.09, "at 31° from a": 3.31, "at 21° from c": 3.46}, "birefringence_at_long_wavelengths": 0.071, "birefringence_at_589_nm": 0.364, "abbe_number": null, "onset_of_direct_absorption_at_1_per_μm_eV": 1.36, "onset_above_band_gap_eV": 0.26, "onset_of_direct_absorption_at_10_per_μm_eV": 2.28, "direct_absorption_at_589_nm_per_μm": 6.2, "efficiency_of_an_ideal_solar_cell_0.5_μm_thick_by_direct_absorption_percent": 26.2}, "structure": {"cell": {"a": 14.756, "b": 4.445, "c": 7.917, "beta": 100.05}, "sites": [["Ag", "2a", 0, 0, 0], ["In", "2a", 0.2569, 0, 0.7133], ["In", "2a", 0.5013, 0, 0.4762], ["Te", "2a", 0.4479, 0, 0.7986], ["Te", "2a", 0.6956, 0, 0.4993], ["Te", "2a", 0.9251, 0, 0.2906], ["At", "2a", 0.203, 0, 0.0417]], "relaxed_in": "r²SCAN+rVV10", "starting_structure": "a guess, made by putting other elements into another crystal's structure, with its cell estimated from like compounds, by learned potentials and a fit to DFT's volumes"}, "ground_state": {"method": "r²SCAN+rVV10", "program": "dft", "energy_above_hull_meV_per_atom": 17, "magnetic_order": "none"}, "notes_on_the_results": {"notes": ["Every transition is moved up by 0.43 eV, which makes the least direct gap 1.10 eV, as in HSE06. That is also its band gap.", "The transition across r²SCAN+rVV10's least direct gap, at Γ, is weak: its Kane energy 2|p|²/m is 0.81 eV, as a mean over polarisations. The first transition at that point whose mean Kane energy is 1 eV or more lies 0.23 eV higher.", "Some polarisation reaches 1 per μm at 1.15 eV, and at 1.49 eV all of them do, a spread of 0.35 eV. The first polarisation lies along b and the last at 26° from a, 90° apart. In between, the strongest absorption falls back to 1.8 per μm, at 1.47 eV.", "Up to 8 eV, the mean ε₂, smoothed by 0.1 eV, has a peak of 9.9 at 4.8 eV.", "Light of 589 nm lies above the direct gap, so the index there is the real part of a complex one, which we haven't tested and which can change fast with the wavelength. The mean index rises by 0.0562 from 656 to 486 nm, for an Abbe number of 40.8, which doesn't count, since the crystal absorbs at or near those wavelengths.", "Sunlight (AM1.5G) offers 44.3 mA/cm² above the band gap of 1.10 eV, of which a film 500 nm thick on a mirror, with no reflection at its front, absorbs 35.6. With only the radiative loss of a perfect absorber with that gap, a film's efficiency would be 26.2%.", "Spin–orbit coupling, which is left out, narrows the least direct gap by 0.23 eV, and may move the onsets by as much. The absorption at 589 nm could then be much stronger."]}, "run_times": {"this_property": ["HSE06 single point with band energies (7 atoms, 72 k-points, bands at 2 k-points): 87 s on 16 vCPUs (Intel Xeon).", "HSE06 single point (7 atoms, 72 k-points): 56 s on 16 vCPUs (Intel Xeon).", "r²SCAN+rVV10 single point with independent-particle optics, 2 runs (7 atoms, 128 k-points): 40 s (1 k-point for the optics, 13 empty bands) and 9.3 min (44 empty bands, k·p interpolation between the k-points) on 4 vCPUs (AMD EPYC).", "Together these used 78 vCPU-minutes."]}}